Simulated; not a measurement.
{"material": "amorphous C₅₄H₄₆ at 2.393 g/cm³", "family": "covalent amorphous films", "design": {"base": "C", "second": "H", "second_percent": 46, "third": null, "third_percent": 0, "fourth": null, "fourth_percent": 0, "packing": 102}, "nominal_atomic_percent": {"C": 54.0, "H": 46.0}, "method": "One cell of this glass, which learned potentials quenched from the melt and DFT then relaxed. One cell's values scatter about the glass's. Springs hindered gas molecules from forming while it was hot, and where there is Si they also hinder any O from bonding to C or H. The density is an input. So fast a quench leaves far more dangling bonds than a real film has, and the composition may really crystallise or unmix. VASP then calculated the cells in r²SCAN+rVV10 at one k-point, without spin. A cell counts as relaxed if no force is over 0.15 eV/Å. A learned potential proposes how the ions follow a strain or a field, and directions in which it slides are pinned. That can leave one cell's modulus a fifth too high. The moduli are Voigt's averages, an upper bound. Neighbours are counted within 0.4 Å of the sum of their covalent radii but not across four-membered rings, and their means are over the atoms other than hydrogen. The mean bond length averages each kind of bond's median, and leaves out bonds to hydrogen. The formation energy is from the elements' crystals and molecules, whose runs had their own cutoff and k-meshes, with no correction. The electrons' responses are plain r²SCAN's. The spectrum is of independent electrons on a finer mesh, with the empty bands raised by HSE06's shift. The index is at 633 nm, from ε∞ in a finite field, with that spectrum's dispersion. A defect's absorption can pull a cell's index below √ε∞.", "check_against_measurements": {"summary": "Against measurements on deposited films, at their measured densities, this method's mean error, and its root-mean-square error in a change, were: Young's modulus 15% high and 31% (9 cases, and 4 with no value); index 31% high and 76% (10 cases, and 7 with no value); dielectric constant κ 4% low and 23% (13 cases, and 1 with no value). Over amorphous materials of all sorts, they were 1% high and 2% for 50 bond lengths, and 1% high and 13% for 53 coordination numbers. The index did no better than predicting no change. No formation energy or thermal conductivity was compared.", "properties": {"Young's modulus": {"bar": "missed, with an error in a change of 31%, against a bar of 22% and 143% for predicting no change", "least_change_taken_as_resolved": "37%"}, "dielectric constant κ": {"bar": "missed, with an error in a change of 23%, against a bar of 15% and 40% for predicting no change", "least_change_taken_as_resolved": "27%"}, "mean bond length": {"bar": "missed, with an error in a change of 2.7% among films, against a bar of 2% and 22% for predicting no change", "least_change_taken_as_resolved": "4%"}, "mean coordination number": {"bar": "missed, with an error in a change of 13% (15% among films), against a bar of 10% and 69% for predicting no change", "least_change_taken_as_resolved": "17%"}}, "failed": {"refractive index": "an error in a change of 76%, against a bar of 3.5% and 18% for predicting no change"}}, "atoms_in_the_cell": {"C": 79, "H": 68}, "density_g_per_cm3": 2.393, "youngs_modulus_gpa": 328.563, "mean_coordination": 3.797, "mean_bond_length_angstrom": 1.499, "formation_energy_ev_per_atom": 0.217, "pressure_gpa": 33.418, "bulk_modulus_gpa": 257.744, "shear_modulus_gpa": 127.594, "hse06_gap_between_levels_at_gamma_ev": 0.388, "failures": ["It gave no response to a field. Its gap in r²SCAN is under 0.25 eV, which is too narrow for a finite field."], "structure_from_the_learned_potential": {"cubic_cell_side_angstrom": 8.904, "positions_angstrom": {"C": [[8.457, 2.239, 4.523], [7.166, 1.48, 4.283], [6.414, 6.689, 7.536], [3.878, 0.987, 0.692], [8.667, 7.773, 2.818], [8.873, 5.986, 7.934], [5.775, 4.706, 6.534], [1.642, 3.014, 1.723], [4.126, 1.159, 7.254], [7.017, 1.033, 2.785], [8.372, 4.477, 1.684], [5.05, 2.643, 3.321], [0.517, 5.31, 2.336], [4.022, 6.402, 6.724], [0.522, 2.242, 2.335], [8.6, 0.622, 8.064], [0.204, 1.035, 1.474], [3.411, 7.692, 7.092], [3.969, 1.733, 5.785], [2.526, 2.313, 5.693], [7.551, 7.033, 3.509], [7.597, 8.22, 5.802], [2.421, 2.672, 8.224], [3.938, 4.154, 1.292], [7.041, 2.406, 1.91], [7.203, 2.156, 0.411], [7.243, 6.995, 4.977], [3.296, 6.199, 2.222], [7.273, 8.329, 0.797], [5.203, 4.352, 1.648], [6.808, 3.924, 4.376], [5.913, 4.052, 7.94], [4.519, 6.692, 1.628], [5.132, 2.664, 5.665], [7.753, 6.204, 7.15], [7.036, 4.522, 5.714], [8.218, 3.187, 2.41], [4.479, 1.269, 3.255], [1.208, 7.598, 5.805], [5.582, 5.704, 1.961], [0.84, 1.912, 3.794], [3.08, 1.377, 8.349], [8.577, 1.603, 0.209], [7.11, 3.203, 8.203], [1.69, 3.223, 0.281], [6.802, 0.529, 5.405], [2.125, 4.126, 3.881], [2.32, 3.255, 6.848], [0.415, 6.758, 1.842], [0.139, 8.67, 5.8], [4.648, 4.042, 5.847], [2.253, 5.834, 8.189], [2.944, 4.992, 1.82], [7.823, 5.803, 5.726], [2.77, 8.104, 3.546], [5.659, 0.405, 2.802], [3.164, 8.678, 4.735], [5.767, 6.751, 5.15], [5.708, 3.02, 2.025], [3.492, 5.329, 7.583], [1.022, 4.03, 6.786], [2.458, 7.345, 8.231], [3.963, 0.838, 4.627], [2.535, 8.257, 5.999], [2.063, 2.702, 4.288], [5.471, 6.209, 6.526], [2.697, 6.688, 3.446], [8.127, 3.52, 3.87], [8.047, 0.076, 2.016], [7.342, 7.754, 7.228], [4.533, 8.649, 7.298], [0.286, 0.765, 6.87], [7.806, 8.462, 8.344], [3.49, 0.994, 2.135], [1.766, 4.373, 2.41], [6.022, 2.637, 4.437], [3.33, 4.296, 6.549], [2.742, 8.806, 2.388], [1.036, 5.284, 7.58]], "H": [[2.339, 8.301, 1.539], [6.661, 7.365, 3.023], [7.605, 5.997, 3.24], [6.805, 1.147, 6.297], [4.786, 7.649, 2.006], [1.052, 6.903, 6.587], [2.223, 5.542, 0.329], [4.048, 8.839, 0.521], [2.815, 2.266, 3.662], [5.779, 2.464, 6.497], [4.185, 5.076, 8.362], [3.261, 6.28, 4.286], [7.317, 2.573, 7.339], [3.147, 4.448, 4.007], [0.781, 4.214, 5.758], [3.613, 6.219, 5.734], [6.488, 6.007, 1.46], [0.279, 2.432, 8.812], [0.217, 3.408, 7.143], [0.169, 6.772, 8.623], [4.563, 4.507, 4.866], [4.444, 6.747, 0.544], [8.844, 5.65, 5.422], [2.778, 4.854, 5.802], [8.865, 4.24, 4.139], [8.62, 4.378, 0.648], [8.596, 6.676, 1.07], [5.015, 3.478, 8.135], [5.172, 2.443, 1.307], [1.121, 4.08, 0.005], [1.702, 6.305, 3.579], [1.162, 0.886, 3.828], [5.408, 6.006, 4.454], [4.974, 1.714, 7.632], [6.266, 8.713, 0.706], [2.264, 0.662, 8.26], [5.42, 0.082, 1.822], [1.109, 0.507, 1.232], [6.466, 1.417, 0.122], [1.54, 7.923, 8.196], [3.699, 3.182, 0.953], [5.087, 8.412, 8.195], [5.148, 7.609, 4.942], [1.303, 7.132, 1.372], [6.317, 4.614, 3.721], [7.084, 7.299, 1.039], [0.255, 5.426, 3.374], [4.286, 3.369, 3.534], [5.792, 5.805, 3.004], [5.932, 4.821, 8.689], [0.779, 1.69, 6.731], [2.926, 7.558, 0.267], [1.955, 1.43, 5.823], [2.244, 0.258, 6.515], [6.12, 6.6, 8.564], [8.594, 2.351, 5.583], [7.948, 3.87, 8.258], [7.658, 3.815, 6.225], [5.229, 8.472, 6.514], [7.426, 4.958, 1.685], [1.558, 4.803, 4.499], [5.644, 8.439, 3.431], [5.769, 0.277, 5.245], [0.269, 0.268, 4.868], [2.538, 2.418, 1.99], [0.507, 8.153, 3.496], [1.122, 7.039, 4.893], [4.849, 1.414, 0.521]]}}, "structure_relaxed_by_dft": {"cubic_cell_side_angstrom": 8.904, "positions_angstrom": {"C": [[8.462, 2.236, 4.53], [7.168, 1.481, 4.283], [6.389, 6.7, 7.519], [3.881, 0.956, 0.701], [8.668, 7.777, 2.808], [8.863, 5.974, 7.949], [5.768, 4.72, 6.525], [1.646, 3.02, 1.731], [4.148, 1.175, 7.274], [7.016, 1.035, 2.788], [8.36, 4.492, 1.724], [5.055, 2.641, 3.335], [0.527, 5.315, 2.345], [4.011, 6.414, 6.72], [0.522, 2.247, 2.337], [8.586, 0.618, 8.069], [0.201, 1.034, 1.477], [3.407, 7.709, 7.114], [3.98, 1.737, 5.812], [2.533, 2.309, 5.697], [7.552, 7.034, 3.505], [7.59, 8.225, 5.802], [2.423, 2.677, 8.227], [3.93, 4.149, 1.26], [7.038, 2.405, 1.913], [7.202, 2.166, 0.41], [7.23, 7.007, 4.972], [3.313, 6.215, 2.2], [7.257, 8.336, 0.811], [5.201, 4.323, 1.605], [6.813, 3.932, 4.38], [5.9, 4.065, 7.933], [4.551, 6.684, 1.595], [5.145, 2.669, 5.675], [7.742, 6.234, 7.156], [7.034, 4.539, 5.715], [8.214, 3.185, 2.418], [4.491, 1.265, 3.273], [1.204, 7.595, 5.803], [5.613, 5.677, 1.874], [0.85, 1.916, 3.798], [3.094, 1.384, 8.36], [8.574, 1.608, 0.208], [7.105, 3.218, 8.202], [1.695, 3.231, 0.285], [6.796, 0.531, 5.403], [2.133, 4.128, 3.885], [2.313, 3.253, 6.847], [0.412, 6.758, 1.834], [0.133, 8.663, 5.795], [4.648, 4.05, 5.841], [2.245, 5.834, 8.189], [2.955, 5.006, 1.8], [7.818, 5.824, 5.73], [2.784, 8.086, 3.565], [5.656, 0.404, 2.825], [3.171, 8.677, 4.757], [5.753, 6.758, 5.127], [5.695, 3.002, 2.029], [3.484, 5.333, 7.573], [1.01, 4.016, 6.783], [2.445, 7.343, 8.247], [3.962, 0.836, 4.65], [2.524, 8.272, 6.024], [2.072, 2.7, 4.291], [5.455, 6.215, 6.506], [2.735, 6.67, 3.448], [8.13, 3.516, 3.882], [8.041, 0.078, 2.022], [7.338, 7.747, 7.221], [4.544, 8.657, 7.313], [0.297, 0.755, 6.885], [7.792, 8.459, 8.354], [3.496, 0.984, 2.155], [1.782, 4.381, 2.413], [6.03, 2.642, 4.446], [3.32, 4.304, 6.536], [2.743, 8.79, 2.408], [1.02, 5.265, 7.602]], "H": [[2.345, 8.281, 1.56], [6.663, 7.343, 2.992], [7.634, 5.993, 3.263], [6.783, 1.143, 6.299], [4.846, 7.633, 1.978], [1.024, 6.887, 6.575], [2.236, 5.522, 0.325], [4.024, 8.807, 0.516], [2.817, 2.258, 3.664], [5.795, 2.48, 6.504], [4.16, 5.06, 8.364], [3.3, 6.254, 4.286], [7.316, 2.577, 7.34], [3.15, 4.459, 4.028], [0.773, 4.203, 5.752], [3.592, 6.242, 5.735], [6.458, 5.948, 1.254], [0.28, 2.43, 8.808], [0.214, 3.381, 7.142], [0.2, 6.809, 8.566], [4.557, 4.503, 4.852], [4.452, 6.765, 0.514], [8.844, 5.675, 5.436], [2.757, 4.842, 5.783], [8.87, 4.236, 4.147], [8.525, 4.445, 0.665], [8.605, 6.675, 1.046], [5.004, 3.483, 8.129], [5.16, 2.414, 1.322], [1.099, 4.074, 0.004], [1.75, 6.269, 3.567], [1.176, 0.889, 3.834], [5.398, 6.021, 4.414], [4.994, 1.728, 7.663], [6.252, 8.739, 0.725], [2.282, 0.665, 8.245], [5.433, 0.078, 1.836], [1.106, 0.495, 1.238], [6.459, 1.429, 0.117], [1.519, 7.913, 8.216], [3.665, 3.162, 0.998], [5.117, 8.425, 8.196], [5.135, 7.624, 4.925], [1.32, 7.116, 1.381], [6.321, 4.612, 3.714], [7.059, 7.307, 1.064], [0.272, 5.452, 3.385], [4.289, 3.366, 3.545], [5.94, 5.78, 2.887], [5.907, 4.837, 8.678], [0.782, 1.685, 6.746], [2.893, 7.535, 0.301], [1.959, 1.428, 5.827], [2.212, 0.27, 6.531], [6.069, 6.645, 8.542], [8.604, 2.335, 5.595], [7.943, 3.893, 8.25], [7.662, 3.833, 6.229], [5.227, 8.477, 6.517], [7.431, 4.996, 1.832], [1.546, 4.791, 4.504], [5.655, 8.436, 3.451], [5.764, 0.267, 5.228], [0.267, 0.28, 4.874], [2.534, 2.427, 1.997], [0.516, 8.152, 3.483], [1.15, 7.052, 4.876], [4.87, 1.345, 0.533]]}}, "run_times": ["melt and quenches on learned NEPs in LAMMPS, and an anneal on PET-MAD-S 1.6, 6 runs (147 to 148 atoms): 9,344 to 12,452 s each on 4 vCPUs (AMD EPYC).", "r²SCAN+rVV10 relaxation in VASP, 5 runs (147 to 148 atoms): 277 to 862 s each on 16 vCPUs (AMD EPYC, Intel Xeon).", "r²SCAN response to a field in VASP, with no result, 3 runs: 173 to 2,237 s each on 16 vCPUs (AMD EPYC).", "r²SCAN+rVV10 elastic constants in VASP, 5 runs (147 to 148 atoms): 660 to 2,408 s each on 16 vCPUs (AMD EPYC, Intel Xeon).", "HSE06 levels in VASP, 4 runs (147 to 148 atoms): 81 to 290 s each on 16 vCPUs (AMD EPYC).", "r²SCAN optical spectrum in VASP, 4 runs (147 to 148 atoms): 308 to 1,602 s each on 16 vCPUs (AMD EPYC, Intel Xeon).", "r²SCAN response to a field in VASP (148 atoms): 991 s on 16 vCPUs (AMD EPYC).", "r²SCAN+rVV10 force constants in VASP (148 atoms): 412 s on 16 vCPUs (AMD EPYC)."]}